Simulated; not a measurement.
{"formula": "Y2Ga6Al", "space_group": "P-3m1", "property": "relaxed structure and formation energy", "method": {"name": "r²SCAN", "program": "dft", "known_error": "On alloys and other crystals with few anions or none in our tests, it missed measured formation enthalpies by 0.05 eV per atom and volumes by 1.5% on average. Its competing phases and elements may have used one too. Put on one zero, their energies agreed within 0.13 meV per atom in nine of ten, but about one magnetic run in fifty ended in another state."}, "notes": ["A learned potential took the relaxation's first steps, and DFT finished it. No distortion of lower symmetry was looked for, except any that an order of spins or orbitals brings, so the crystal may be unstable against one.", "The hull is built from a list of measured and predicted phases of these elements, in the same method. Most of those were relaxed by a learned potential and then loosely by DFT, which in a few left the potential's cell as it was.", "In our tests the cohesive energies of 22 transition metals missed by 0.4 eV per atom on average, and a compound carries its elements' errors in proportion.", "The states at the Fermi level are averaged over about 0.1 eV.", "Our list of phases has no other structure of this formula, so none was compared."], "structure": {"cell": {"a": 5.903, "c": 5.613}, "sites": [["Y", "2d", "1/3", "2/3", 0.1447], ["Ga", "6i", 0.1805, 0.8195, 0.6659], ["Al", "1a", 0, 0, 0]], "relaxed_in": "r²SCAN", "before_relaxation": {"source": "a calculated one from the Alexandria database", "space_group": "P-3m1", "cell": {"a": 5.943, "c": 5.683}, "sites": [["Y", "2d", "1/3", "2/3", 0.1434], ["Ga", "6i", 0.18, 0.82, 0.6678], ["Al", "1a", 0, 0, 0]]}}, "values": {"formation_energy_eV_per_atom": -0.512, "energy_above_hull_meV_per_atom": 12, "cohesive_energy_eV_per_atom": 3.72, "band_gap_eV": 0.0, "states_at_fermi_level_per_eV_per_atom": 0.29, "unenhanced_sommerfeld_coefficient_mJ_per_K2_per_mol_of_atoms": 0.67, "density_g_per_cm3": 6.11, "volume_Å3_per_atom": 18.82, "magnetic_order": "none", "dimensions_of_bonding": 3, "is_polar": false, "nearest_neighbours_Å": {"Ga–Ga": 2.62, "Ga–Al": 2.63, "Y–Ga": 3.11}, "neighbours": {"Y": "12 Ga (3 at 3.11, 6 at 3.14 and 3 at 3.32 Å), 3 Al at 3.50 Å and 3 Y at 3.78 Å", "Ga": "6 Ga (2 at 2.62, 2 at 2.71 and 2 at 3.20 Å), 1 Al at 2.63 Å and 4 Y (1 at 3.11, 2 at 3.14 and 1 at 3.32 Å)", "Al": "6 Ga at 2.63 Å and 6 Y at 3.50 Å [icosahedron]"}, "lowest_mixture_of_other_formulas": [{"formula": "Y3Ga8", "space_group": "C2/m", "share_of_atoms": 0.733, "formation_energy_eV_per_atom": -0.64, "structure_is_by_analogy": true}, {"formula": "YGa6", "space_group": "P4/nbm", "share_of_atoms": 0.156, "formation_energy_eV_per_atom": -0.345, "structure_is_from": "the Materials Project"}, {"formula": "Al", "share_of_atoms": 0.111}], "energy_above_that_mixture_meV_per_atom": 12}, "notes_on_the_results": {"notes": ["The formation energy is relative to hcp Y (ferromagnetic in r²SCAN, unlike the real metal; the moments lower it by about 40 meV per atom), α-Ga and fcc Al.", "The relaxed crystal is itself among the listed phases, one from Alexandria.", "No moments survive from a start with parallel spins."]}, "run_times": {"relaxation_and_ground_state": ["The learned potential PET-MAD, first guess at the structure, which DFT may not use (9 atoms): 11 s on 4 vCPUs (Intel Xeon).", "r²SCAN single point, 4 runs (9 atoms): from 8 s (180 k-points, light settings) to 13 s (180 k-points, spin-polarised, light settings) on 4 vCPUs (AMD EPYC), summing to 43 s.", "r²SCAN relaxation, 2 runs (9 atoms): 10 s (675 k-points, 4 steps) and 12 s (336 k-points, 5 steps) on 16 vCPUs (AMD EPYC).", "r²SCAN single point with band energies (9 atoms, 336 k-points, bands at 188 k-points): 12 s on 16 vCPUs (AMD EPYC).", "Together these used 13 vCPU-minutes."]}}